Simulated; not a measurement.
{"what": "Modifying a surface, as before an etch: added HCl, on GaN(10-10), with one NH₂ on each top Ga and one H on each top N", "coverage": "6 HCl molecules in the cell, which is 6.1 per nm², or 1 for each (1×1) cell of the unreconstructed face", "series": "The coverage changes, through 1, 2, 4, 6 and 8 in the cell.", "method": "Plane-wave PAW DFT in our DFT code, with a smooth cutoff centred on 570 eV, a Γ-centred 2×2 mesh, a dipole correction, and Gaussian smearing of 0.02 eV, extrapolated to zero. Slabs and gases were relaxed in r²SCAN+rVV10. RPBE, rev-vdW-DF2 and HSE06 are single points on the r²SCAN+rVV10 structures and lattice, and of those only rev-vdW-DF2 has dispersion. The cell keeps the untreated lattice, so a modified layer can be strained. Energies have no zero-point, thermal or spin–orbit terms, and none is a barrier. Each slab's energy had a search for lower electronic states, spin-polarised ones included (a lighter one in HSE06). Each gas is the lowest of a few shapes, in each functional's own lowest spin, which needn't be the measured ground state.", "starting_surface": "Ga₄₈H₃₆N₆₀, over 98.6 Å². The slab was cut from the bulk crystal, with 4 bilayers and the same ending on its back. That and the lowest 2 bilayers are held. The best arrangements from annealing with the learned potential PET-MAD-S were at most 0.01 eV lower in DFT.", "search": "Basin hopping with short anneals, on the learned potentials PET-MAD-XS and PET-MAD-S (1.6), which have no spin, tried 17,592 structures, with the added atoms on the surface, in its bonds and beneath it. The lowest structures on like materials, at a neighbouring coverage (after a further search) and with other added elements were also tried here, first on a learned potential. The surface's own atoms could move, but none was added or lost. A structure didn't count if a molecule had come off (but for a hydride that hydrogen bonds hold), if two like added atoms had bonded, if one lay among the held atoms, or if it stood over 6 Å above the starting top. DFT calculated 21 of them and relaxed 16, with PET-MAD-S choosing the optimiser's steps. The lowest in this cell needn't be the real surface's form, nor one that it can reach.", "known_errors": "This surface's values haven't been checked against measurements. On elemental metals, r²SCAN+rVV10 overbound 14 measured adatoms by a mean 12% of their bonds (0.41 eV), and RPBE erred by 5%. Against nine measured enthalpies of reactions among main-group gases, the bare electronic energies were off by a mean 2% (0.16 eV) in r²SCAN+rVV10, 8% in RPBE, 5% in rev-vdW-DF2 and 2% in HSE06. Against four of tungsten's fluorides, which also lack spin–orbit coupling, r²SCAN+rVV10 overbound by a mean 7% (0.9 eV). Removal energies haven't been checked against measurements, and aren't etch rates. They can jump by several eV between coverages, with how well the hole heals. Of about 1,600 whose remaining atoms another calculation also reached, a fifth were over 10% lower with the rest in its lowest known form. RPBE's removal energies can be far below the others'. In one test each on Si, TiN and HfO₂, relaxing the slabs in RPBE at its own volume raised them by 1, 5 and 19% (up to 0.65 eV), which closed under a fifth of that difference. A second search, twice as hard and from another seed, ended over 0.05 eV a cell above or below the first in 3 of 78 plain overlayers, and in 33 of 76 rebuilt layers. Those 33 differed by a median 3% of the mean reaction energy (0.04 eV), and four by over 10%. On the same structures and one k-point, VASP differed from our DFT code by a mean 0.7% in both 173 reaction energies (0.01 eV) and 100 removal energies (0.03 eV).", "lowest_structure_in_r²SCAN+rVV10": "The added atoms lie on the surface, and break none of its back bonds. Still whole: 0 of the 6 HCl. Formed, and still on the surface: 4 NH₃ (3 bonded to an atom of the surface) and 1 NH₄⁺.", "reaction_energies_eV (negative is downhill)": [{"reaction": "HCl(g) → HCl(surface, split or whole)", "mean_from_the_starting_surface": {"r²SCAN+rVV10": -1.53, "RPBE": -0.9, "rev-vdW-DF2": -1.4, "HSE06": -1.25}, "methods_on_its_sign": "they agree", "mean_from_4_to_6_in_the_cell": {"r²SCAN+rVV10": -1.08, "RPBE": -0.72, "rev-vdW-DF2": -1.02, "HSE06": -0.89}}], "taking_off_an_atom": {"about": "The energy to take one atom of the surface into the gas, alone or with ligands from within 5 Å. PET-MAD-S ranked up to 12 unlike atoms that have enough within that reach, mostly with only their own and the nearest others, and DFT relaxed what the easiest of those left behind. That had no further search, so each value is an upper bound on its reaction's energy in this cell. A lone atom was taken from a modified site. Bonds and moves are net changes, since a like atom can drop into the hole. Only these products were tried.", "from_this_surface": [{"leaves_as": "GaCl₃(g)", "its_unpaired_electrons_in_r²SCAN+rVV10": 0, "energy_eV": {"r²SCAN+rVV10": 3.93, "RPBE": 0.96, "rev-vdW-DF2": 3.44, "HSE06": 2.6}, "methods_on_the_sign": "they agree", "bonds_cut": {"Ga–N": 4, "Ga–Cl": 1}, "net_bonds_gained_by_the_rest": {"Ga–N": 1}, "its_ligands": "It had none of its 3 ligands, and took 3 from other atoms.", "atoms_tried": 6, "largest_move_of_the_rest_Å": 5.17}, {"leaves_as": "NH₃(g)", "its_unpaired_electrons_in_r²SCAN+rVV10": 0, "energy_eV": {"r²SCAN+rVV10": 0.71, "RPBE": -0.05, "rev-vdW-DF2": 0.64, "HSE06": 0.41}, "methods_on_the_sign": "they disagree, though the two with dispersion agree", "bonds_cut": {"Ga–N": 1, "N–H": 1}, "net_bonds_gained_by_the_rest": {"Ga–Cl": 1}, "its_ligands": "It had 2 of its 3 ligands, and took 1 from other atoms.", "atoms_tried": 5, "largest_move_of_the_rest_Å": 2.78}]}, "the_modified_layer": {"about": "All in r²SCAN+rVV10, as means over each group. For the surface's own atoms, two numbers are the values before and after the modification. Bonds are judged by distance. A back bond joins two of the starting surface's atoms, other than H and terminal groups, and counts as broken once it's 25% longer or another atom has gone into it. ICOHP (more negative for a stronger covalent bond, and not a bond energy) and the bond order ICOBI come from our DFT code's own, still provisional projection, and compare only between bonds of the same elements. Bader's charges are left out where their basins are in doubt. Löwdin's depend on the projection, and show only trends.", "added_atoms": [{"atoms": "4 Cl, held by hydrogen bonds alone", "Bader_charge_e": -0.76, "Löwdin_charge_e": -0.61}, {"atoms": "2 Cl, bonded to 1 Ga", "height_over_those_Å": 2.04, "Bader_charge_e": -0.61, "Löwdin_charge_e": -0.23, "Cl–Ga": {"length_Å": 2.158, "ICOHP_eV": -6.9, "ICOBI": 0.84}}, {"atoms": "6 H, bonded to 1 N", "height_over_those_Å": 0.49, "Bader_charge_e": 0.45, "Löwdin_charge_e": 0.33, "H–N": {"length_Å": 1.042, "range_Å": [1.01, 1.12], "ICOHP_eV": -8.45, "ICOBI": 0.79}}], "lowest_and_highest_added_atom_over_the_starting_top_Å": [-0.54, 3.54], "mean_distance_to_the_nearest_like_added_atom_Å": {"Cl": 3.24, "H": 2.8}, "the_surface's_atoms": [{"atoms": "2 Ga, bonded to 1 Cl of the added atoms", "rise_Å": -0.08, "Bader_charge_e": [1.69, 1.67], "change_of_Löwdin_charge_e": -0.08, "back_bonds_an_atom": {"before": 3.0, "kept": 3.0}, "kept_back_bonds": {"to": "N", "length_Å": [1.954, 1.936], "ICOHP_eV": [-5.46, -5.55], "ICOBI": [0.643, 0.651]}}, {"atoms": "3 N, bonded to 1 H of the added atoms", "rise_Å": 0.11, "Bader_charge_e": [-1.31, -1.3], "change_of_Löwdin_charge_e": 0.21}, {"atoms": "1 lifted N, bonded to 1 H of the added atoms", "rise_Å": 3.34, "Bader_charge_e": [-1.31, -1.14], "change_of_Löwdin_charge_e": 0.13}, {"atoms": "1 lifted N, bonded to 2 H of the added atoms", "rise_Å": 2.99, "Bader_charge_e": [-1.31, -1.14], "change_of_Löwdin_charge_e": 0.29}], "broken_back_bonds_in_the_cell": 0, "held_by_hydrogen_bonds_alone": {"NH₄⁺": 1, "NH₃": 1, "Cl⁻": 4}}, "levels_eV": {"about": "The edges are the highest filled and lowest empty levels on the mesh, from the vacuum over the top face. The whole slab's are often states of its untreated back, so the upper half's take only levels with a third or more of their weight above about the starting slab's middle, and can jump by 1 eV or more as a level crosses that share. They are a thin slab's, which may be surface states, and aren't the bulk's ionisation energy or electron affinity.", "edges": {"r²SCAN+rVV10": {"before": {"whole_slab": [-5.07, -2.49], "upper_half": [-5.35, -2.49]}, "after": {"whole_slab": [-5.76, -3.57], "upper_half": [-5.76, -3.57]}}, "HSE06": {"before": {"whole_slab": [-5.7, -2.14], "upper_half": [-5.94, -2.14]}, "after": {"whole_slab": [-6.34, -3.27], "upper_half": [-6.34, -3.27]}}}, "rise_of_the_vacuum_level_over_the_held_atoms'_potential": {"r²SCAN+rVV10": 1.14, "RPBE": 1.11, "rev-vdW-DF2": 1.08, "HSE06": 1.2}}, "other_structures": {"others_that_r²SCAN+rVV10_relaxed_to_within_0.01_to_0.2_eV_a_cell": 6, "some_with_other_sites_or_bonds (which needn't be the next lowest)": [{"r²SCAN+rVV10_energy_above_this_one_eV_a_cell": 0.09, "added_atoms": "6 H bonded to 1 N; 4 Cl bonded to 1 Ga; 2 Cl held by hydrogen bonds alone. Broken bonds of the surface's own: 0."}, {"r²SCAN+rVV10_energy_above_this_one_eV_a_cell": 0.1, "added_atoms": "6 H bonded to 1 N; 3 Cl bonded to 1 Ga; 3 Cl held by hydrogen bonds alone. Broken bonds of the surface's own: 0."}, {"r²SCAN+rVV10_energy_above_this_one_eV_a_cell": 0.65, "added_atoms": "6 H bonded to 1 N; 3 Cl bonded to 1 Ga; 3 Cl held by hydrogen bonds alone. Broken bonds of the surface's own: 3."}]}, "structure": {"about": "Relaxed in r²SCAN+rVV10, in Cartesian Å, and without its 96 deepest atoms.", "cell": [[10.845, 0.0, 0.0], [-4.937, 9.095, 0.0], [0.0, 0.0, 34.0]], "added": ["H 7.44 6.19 19.60", "H 4.09 4.75 19.17", "H 5.60 5.43 18.55", "Cl 5.83 2.36 16.81", "Cl 6.15 8.44 16.55", "Cl 2.97 7.09 16.37", "Cl -2.16 4.32 16.26", "H 9.32 1.40 15.83", "H 1.27 8.11 15.80", "H 6.91 5.19 15.68", "Cl 0.49 2.41 15.57", "Cl 3.28 3.87 15.52"], "others": ["N 7.04 6.05 18.68", "N 4.61 4.95 18.32", "H 6.97 6.97 18.22", "H 7.69 5.48 18.14", "H 4.82 4.06 17.84", "H 4.05 5.57 17.72", "H 7.68 1.61 16.03", "H 5.44 0.48 16.00", "H -2.64 7.80 15.96", "H 5.89 6.50 15.94", "H 8.32 0.09 15.77", "H -1.80 6.41 15.76", "H 5.26 4.94 15.69", "H -0.43 8.18 15.61", "N 8.40 1.09 15.49", "N 0.49 8.69 15.44", "N -1.89 7.37 15.41", "N 5.99 5.60 15.41", "H 4.74 7.99 14.48", "H 7.20 3.46 14.47", "H 2.00 6.48 14.47", "H -0.96 4.90 14.46", "H 1.51 0.45 14.43", "H 4.36 2.01 14.43", "Ga -2.29 7.56 13.61", "Ga 8.22 1.50 13.58", "Ga 0.48 9.08 13.56", "Ga 5.77 6.05 13.53", "Ga 0.17 3.02 13.53", "Ga 2.95 4.53 13.49", "N 7.29 3.20 13.48", "N 4.83 7.75 13.48", "N 2.03 6.23 13.46", "N 4.50 1.69 13.46", "N 1.71 0.18 13.46", "N -0.75 4.72 13.46", "N 7.13 0.19 12.67", "N 9.90 1.70 12.64", "N -3.39 6.25 12.64", "Ga 3.11 7.58 12.63", "Ga 8.37 4.55 12.62", "Ga 0.00 0.01 12.62", "N -0.61 7.78 12.62", "N 4.66 4.75 12.62", "Ga 5.58 3.04 12.62", "Ga 0.31 6.09 12.62", "Ga 2.78 1.53 12.61", "N 1.86 3.23 12.59"]}, "run_times": ["r²SCAN+rVV10 relaxation of the starting surface in our DFT code, with other functionals' single points (144 atoms): 1,325 s on 16 vCPUs (Intel Xeon).", "r²SCAN+rVV10 relaxations of a gas in our DFT code, with other functionals' single points, 3 runs (2 to 4 atoms): 56 to 291 s each on 8 vCPUs (AMD EPYC).", "r²SCAN+rVV10 relaxations with the treatment undone, in our DFT code (144 atoms): 157 s on 16 vCPUs (AMD EPYC).", "HSE06 single points in our DFT code, from r²SCAN+rVV10's states, 2 runs (144 to 156 atoms): 49 to 109 s each on one H100.", "basin hopping on the learned potentials PET-MAD-XS and PET-MAD-S (1.6), 5 runs (156 atoms): 4,875 to 8,302 s each on 16 vCPUs (AMD EPYC, Intel Xeon).", "r²SCAN+rVV10 relaxations of a coverage's candidates in our DFT code, with other functionals' single points, 3 runs (156 atoms): 585 to 2,946 s each on 16 vCPUs (AMD EPYC, AMD EPYC 9755).", "relaxations with a learned potential, and not DFT, 4 runs (156 atoms): 1 to 5 s each on one shared H100.", "r²SCAN+rVV10 relaxations of the surfaces that products leave behind, in our DFT code, with other functionals' single points (152 atoms): 2,335 s on 16 vCPUs (Intel Xeon)."]}